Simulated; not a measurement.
{"material": "amorphous SiO₂/largely crystalline HfO₂ with an oxide layer of 50% Be and 50% Ce", "family": "dipole layers between amorphous silica and largely crystalline hafnia", "design": {"dopant": "Be", "codopant": "Ce", "share": 50}, "added_cations_1e14_per_cm2": {"Be": 3.63, "Ce": 3.63}, "method": "Learned potentials made this structure. NEP89 quenched the two films, and PET-MAD relaxed them, and then, with every mass set to 25 u, melted the middle of the stack at 5000 K, held it at 3200 K for 4.5 ps, cooled it to 1400 K in 9 ps and then to 100 K, and relaxed it. r²SCAN at 500 eV (PAW, Γ point, dipole correction) then relaxed it for up to 12 steps, towards 0.12 eV/Å. Atoms tagged 0 stayed where the potentials put them, and those tagged 2 moved as one body. The undoped stacks' and crystalline oxides' values were calculated beforehand in the DFT code, with the same PAW files. A threshold shift is the vacuum step of a blank, which is the same stack with a layer of HfO₂, less this stack's.", "check_against_measurements": "This method missed its check: for six elements, differences between mean shifts were 0.32 V off, where 0.25 was allowed and predicting no change gives 0.44. That supports a large change's direction, and not its size. The other quantities are unchecked. No measured shift was compared for Be. No measured shift was compared for Ce.", "limits": "There is no silicon channel, gate metal or fixed charge, and the layer was put at the interface by hand. The potentials have no explicit long-range electrostatics. PET-MAD's energies favour large dipoles more than r²SCAN's do, so it probably exaggerates differences between layers. The slab's free faces can set its gap. The melt's height is fixed by an assumed volume for each oxide, which the added thickness mostly repeats.", "note": "This is one small glass. Its step scatters from glass to glass by 0.6 to 1.2 V, depending on the layer, so only the mean of many is a prediction. A state's shares are as the DFT code divides it among the atoms, and another division would give other shares.", "zero_of_the_shifts": "The blank only adds HfO₂ to HfO₂, which should shift nothing, yet its vacuum step lies 0.26 ± 0.05 V from that of the stack with no layer, for an unknown cause. So the zero of these shifts is unsure by about that much, and those from the blank were mostly more negative than the measured ones.", "threshold_shift_of_all_cells_V": {"mean": -0.338, "standard_error": 0.061, "cells": 125, "mean_from_the_stack_with_no_layer": -0.088}, "r2SCAN": {"vacuum_step_hafnia_less_silica_eV": -2.329, "slab_gap_eV": 0.686, "highest_filled_state_shares": {"Si": 0.04, "O": 0.94, "Hf": 0.0, "Ce": 0.0, "Be": 0.02}, "lowest_empty_state_shares": {"Si": 0.0, "O": 0.05, "Hf": 0.0, "Ce": 0.94, "Be": 0.0}, "threshold_shift_V": 0.821, "largest_force_left_eV_per_angstrom": 0.063, "dopants": {"Be": {"effective_coordination_number": 3.35, "oxygen_bond_angstrom": 1.584, "share_of_its_oxygens_on_Si": 0.64, "share_of_its_oxygens_on_Hf": 0.43}, "Ce": {"effective_coordination_number": 5.05, "oxygen_bond_angstrom": 2.239, "share_of_its_oxygens_on_Si": 0.37, "share_of_its_oxygens_on_Hf": 0.63}}, "Si_O_Si_bridges": 41, "oxygens_on_one_Si": 14, "O_O_bonds": 0}, "structure_from_the_learned_potentials": {"cell_angstrom": [10.5, 10.5, 28.0], "elements": "Si O O O O O O Si O Si O O Si O Si Si O O O O O O O Si O Si Si Si O Si O O Si O Si O O O Si Si O O O O O O Si Si O O O O O O Si Si O O O O O Si Si O O O O Si O Si O Si O Hf Hf O Hf Hf Hf O O Hf Hf O O Hf Hf O Hf O O O O O O O Hf O Hf Hf O O O Hf O O O O O O Hf O O Hf O O O Hf O O O Hf O O O Hf O Hf O O O O O O O Hf Hf O Hf Hf O O O O Ce O Be O O O Be O Ce O Be O Be O Ce O O Ce O O", "tags": "00010101010100010110011010101001110000010110100111100011001011001011111012222121222122121121212221111221221122111111122222211221112121211221211111111111111111111111", "positions_angstrom": [[4.192, 7.309, 6.128], [10.113, 2.678, 6.804], [5.676, 0.878, 5.006], [4.271, 4.418, 12.125], [7.445, 2.252, 6.512], [4.224, 7.744, 12.897], [2.158, 2.069, 6.283], [5.729, 7.194, 13.208], [2.629, 6.923, 5.901], [2.308, 0.974, 11.959], [1.363, 6.406, 8.229], [2.433, 7.982, 10.125], [7.486, 5.762, 8.463], [6.693, 7.176, 8.35], [5.198, 10.013, 5.826], [8.429, 0.315, 9.701], [8.448, 8.192, 6.262], [7.724, 5.326, 10.014], [0.28, 6.486, 10.539], [10.499, 6.681, 5.861], [5.989, 3.708, 5.139], [3.876, 3.244, 9.862], [4.406, 8.203, 15.658], [3.377, 1.341, 7.079], [5.637, 6.098, 14.427], [1.363, 6.176, 6.601], [10.256, 10.011, 12.056], [5.959, 2.256, 5.889], [7.886, 9.896, 15.462], [1.162, 3.162, 6.965], [6.44, 9.789, 6.847], [8.257, 4.815, 12.651], [1.713, 6.617, 9.79], [9.758, 10.475, 10.609], [8.837, 1.728, 7.109], [5.156, 6.067, 5.769], [8.263, 9.516, 8.665], [6.666, 4.734, 7.509], [5.213, 7.354, 8.966], [10.339, 7.082, 11.946], [4.788, 8.552, 5.222], [5.74, 2.371, 12.352], [4.875, 5.82, 9.661], [4.737, 2.256, 6.989], [7.278, 0.666, 10.824], [1.644, 3.34, 8.52], [6.424, 5.077, 5.915], [6.982, 1.331, 12.317], [9.089, 9.87, 13.167], [3.074, 10.074, 11.666], [0.521, 8.58, 12.107], [8.926, 6.031, 7.779], [8.643, 1.626, 8.717], [3.774, 10.405, 6.495], [4.41, 3.039, 13.032], [7.778, 5.882, 11.548], [4.245, 7.67, 7.726], [7.83, 5.786, 5.414], [4.976, 8.526, 10.032], [1.404, 4.589, 6.278], [0.883, 4.257, 15.526], [4.552, 6.519, 15.53], [8.938, 6.659, 6.269], [8.978, 0.225, 6.497], [0.897, 0.502, 12.774], [2.813, 1.052, 8.576], [2.479, 5.34, 10.438], [2.542, 2.402, 9.464], [1.726, 1.809, 10.71], [3.968, 4.76, 10.53], [6.323, 6.485, 11.91], [8.029, 9.513, 7.055], [0.831, 9.699, 19.272], [9.584, 1.53, 22.567], [4.337, 9.363, 21.466], [0.838, 7.924, 22.99], [6.086, 1.528, 22.567], [0.906, 3.285, 17.339], [9.584, 6.779, 22.566], [5.828, 3.874, 17.309], [2.586, 8.246, 21.173], [7.834, 9.366, 21.469], [2.586, 6.776, 22.563], [4.338, 4.268, 19.428], [0.832, 5.483, 22.932], [0.836, 4.112, 21.464], [9.318, 5.671, 18.895], [7.83, 5.486, 22.939], [2.538, 0.601, 18.752], [7.775, 1.518, 18.599], [7.837, 2.678, 22.993], [4.474, 6.831, 19.364], [6.086, 2.998, 21.178], [8.232, 3.673, 14.97], [7.837, 7.927, 22.994], [4.335, 7.924, 22.992], [7.834, 4.116, 21.467], [4.469, 3.166, 14.673], [8.1, 8.377, 17.417], [6.056, 0.362, 18.753], [2.368, 7.208, 18.038], [2.586, 2.996, 21.172], [4.334, 2.675, 22.992], [4.192, 8.202, 17.908], [7.831, 0.236, 22.942], [9.574, 0.276, 20.982], [6.618, 8.371, 13.879], [6.07, 9.242, 17.364], [0.838, 2.674, 22.991], [2.581, 0.272, 20.981], [2.799, 5.489, 18.934], [0.835, 4.647, 19.149], [5.78, 1.217, 16.439], [4.224, 2.7, 16.63], [0.924, 9.397, 15.324], [4.39, 9.624, 19.366], [3.136, 2.045, 12.811], [0.836, 9.362, 21.465], [9.584, 8.25, 21.178], [6.081, 0.275, 20.982], [0.832, 0.233, 22.934], [4.336, 4.113, 21.465], [2.582, 5.522, 20.98], [2.691, 9.603, 17.416], [9.899, 7.47, 18.293], [6.086, 6.776, 22.566], [6.08, 5.525, 20.98], [5.945, 5.417, 18.809], [9.474, 4.49, 17.289], [7.492, 6.76, 18.526], [4.336, 0.233, 22.937], [9.71, 9.749, 17.256], [6.087, 8.249, 21.178], [4.388, 1.556, 18.577], [9.573, 5.526, 20.981], [9.673, 0.529, 18.865], [0.919, 8.41, 17.234], [9.585, 3.0, 21.178], [2.586, 1.526, 22.564], [5.693, 9.999, 15.254], [4.335, 5.482, 22.936], [5.026, 6.316, 17.07], [7.743, 4.346, 19.326], [0.8, 1.791, 18.978], [9.869, 0.315, 15.171], [3.894, 10.381, 14.478], [1.801, 5.554, 15.7], [8.298, 2.08, 12.87], [7.901, 9.593, 19.278], [2.785, 4.276, 17.305], [8.161, 3.492, 13.397], [0.783, 6.734, 16.066], [9.599, 5.635, 15.018], [8.728, 7.2, 11.769], [3.569, 8.885, 10.562], [0.238, 6.328, 13.301], [7.66, 9.524, 13.712], [9.851, 1.837, 16.822], [2.717, 8.844, 13.83], [6.575, 0.208, 13.434], [3.102, 6.045, 15.119], [7.752, 2.985, 16.925], [2.366, 1.81, 16.945], [8.452, 7.136, 15.902]]}, "structure_after_r2SCAN": {"cell_angstrom": [10.5, 10.5, 28.0], "elements": "Si O O O O O O Si O Si O O Si O Si Si O O O O O O O Si O Si Si Si O Si O O Si O Si O O O Si Si O O O O O O Si Si O O O O O O Si Si O O O O O Si Si O O O O Si O Si O Si O Hf Hf O Hf Hf Hf O O Hf Hf O O Hf Hf O Hf O O O O O O O Hf O Hf Hf O O O Hf O O O O O O Hf O O Hf O O O Hf O O O Hf O O O Hf O Hf O O O O O O O Hf Hf O Hf Hf O O O O Ce O Be O O O Be O Ce O Be O Be O Ce O O Ce O O", "tags": "00010101010100010110011010101001110000010110100111100011001011001011111012222121222122121121212221111221221122111111122222211221112121211221211111111111111111111111", "positions_angstrom": [[4.192, 7.309, 6.128], [10.113, 2.678, 6.804], [5.676, 0.878, 5.006], [4.283, 4.433, 12.076], [7.445, 2.252, 6.512], [4.26, 7.643, 12.707], [2.158, 2.069, 6.283], [5.763, 7.154, 13.092], [2.629, 6.923, 5.901], [2.331, 0.958, 11.921], [1.363, 6.406, 8.229], [2.473, 7.898, 10.188], [7.486, 5.762, 8.463], [6.693, 7.176, 8.35], [5.198, 10.013, 5.826], [8.402, 0.322, 9.65], [8.448, 8.192, 6.262], [7.791, 5.298, 9.987], [0.267, 6.463, 10.475], [10.499, 6.681, 5.861], [5.989, 3.708, 5.139], [3.9, 3.23, 9.829], [4.285, 8.09, 15.44], [3.377, 1.341, 7.079], [5.671, 6.082, 14.336], [1.363, 6.176, 6.601], [10.25, 10.088, 11.94], [5.959, 2.256, 5.889], [7.901, 9.896, 15.299], [1.162, 3.162, 6.965], [6.44, 9.789, 6.847], [8.493, 4.796, 12.541], [1.728, 6.567, 9.773], [9.762, 10.585, 10.525], [8.837, 1.728, 7.109], [5.156, 6.067, 5.769], [8.263, 9.516, 8.665], [6.666, 4.734, 7.509], [5.213, 7.354, 8.966], [10.404, 7.164, 11.844], [4.788, 8.552, 5.222], [5.775, 2.411, 12.238], [4.872, 5.826, 9.652], [4.737, 2.256, 6.989], [7.21, 0.601, 10.735], [1.644, 3.34, 8.52], [6.424, 5.077, 5.915], [6.974, 1.328, 12.186], [9.073, 9.865, 13.03], [3.04, 10.048, 11.57], [0.53, 8.682, 11.885], [8.926, 6.031, 7.779], [8.643, 1.626, 8.717], [3.774, 10.405, 6.495], [4.439, 3.044, 12.93], [7.899, 5.868, 11.493], [4.245, 7.67, 7.726], [7.83, 5.786, 5.414], [5.005, 8.536, 10.025], [1.404, 4.589, 6.278], [0.84, 4.1, 15.198], [4.426, 6.422, 15.288], [8.938, 6.659, 6.269], [8.978, 0.225, 6.497], [0.886, 0.528, 12.723], [2.813, 1.052, 8.576], [2.461, 5.276, 10.418], [2.549, 2.405, 9.449], [1.736, 1.832, 10.71], [3.97, 4.746, 10.483], [6.43, 6.397, 11.87], [8.029, 9.513, 7.055], [0.799, 9.693, 18.98], [9.555, 1.527, 22.242], [4.307, 9.36, 21.142], [0.808, 7.921, 22.666], [6.056, 1.525, 22.243], [0.835, 3.257, 17.108], [9.555, 6.776, 22.241], [5.837, 3.869, 17.051], [2.557, 8.244, 20.849], [7.805, 9.363, 21.145], [2.557, 6.773, 22.238], [4.274, 4.242, 19.074], [0.803, 5.481, 22.608], [0.806, 4.11, 21.14], [9.28, 5.665, 18.574], [7.801, 5.483, 22.615], [2.5, 0.57, 18.471], [7.738, 1.502, 18.327], [7.807, 2.675, 22.669], [4.485, 6.846, 19.113], [6.056, 2.996, 20.853], [8.279, 3.609, 14.752], [7.807, 7.925, 22.669], [4.306, 7.922, 22.667], [7.805, 4.113, 21.143], [4.511, 3.177, 14.558], [8.072, 8.395, 17.053], [6.017, 0.338, 18.411], [2.29, 7.316, 18.017], [2.556, 2.993, 20.848], [4.304, 2.672, 22.667], [4.126, 8.189, 17.645], [7.801, 0.234, 22.617], [9.544, 0.274, 20.658], [6.566, 8.398, 13.753], [6.0, 9.179, 17.046], [0.809, 2.672, 22.666], [2.552, 0.269, 20.656], [2.779, 5.508, 18.614], [0.816, 4.621, 18.855], [5.7, 1.159, 16.245], [4.215, 2.704, 16.488], [0.885, 9.216, 15.047], [4.352, 9.636, 19.052], [3.198, 2.005, 12.76], [0.807, 9.36, 21.141], [9.555, 8.248, 20.854], [6.051, 0.273, 20.657], [0.803, 0.231, 22.61], [4.306, 4.111, 21.14], [2.553, 5.519, 20.656], [2.64, 9.599, 17.111], [9.812, 7.492, 18.05], [6.056, 6.773, 22.242], [6.05, 5.522, 20.655], [5.914, 5.419, 18.52], [9.478, 4.454, 17.01], [7.432, 6.688, 18.017], [4.307, 0.23, 22.613], [9.748, 9.743, 16.967], [6.057, 8.246, 20.854], [4.349, 1.561, 18.352], [9.544, 5.523, 20.656], [9.638, 0.52, 18.572], [0.878, 8.32, 16.998], [9.556, 2.998, 20.854], [2.556, 1.524, 22.24], [5.523, 9.956, 14.991], [4.306, 5.48, 22.612], [4.702, 6.158, 16.867], [7.721, 4.354, 19.019], [0.752, 1.784, 18.719], [9.926, 0.259, 14.968], [3.743, 10.206, 14.242], [1.913, 5.3, 15.572], [8.341, 2.041, 12.652], [7.863, 9.567, 18.922], [2.644, 4.381, 16.89], [8.277, 3.439, 13.203], [0.902, 6.528, 16.011], [9.741, 5.584, 14.752], [8.787, 7.217, 11.793], [3.591, 8.87, 10.517], [0.522, 6.564, 13.197], [7.649, 9.553, 13.658], [9.811, 1.799, 16.589], [2.584, 8.553, 13.558], [6.559, 0.243, 13.337], [3.03, 5.948, 14.716], [7.738, 2.972, 16.667], [2.344, 1.839, 16.735], [8.67, 7.203, 15.567]]}, "run_times": ["melt and quench of 2 cells with the learned potential PET-MAD, 64 runs (164 atoms): 2,115 to 5,025 s each on 4 vCPUs (AMD EPYC, Intel Xeon).", "r²SCAN relaxation, 128 runs (164 atoms): 393 to 2,494 s each on 16 vCPUs (AMD EPYC, Intel Xeon).", "HSE06 single point, 4 runs (164 atoms): 397 to 763 s each on 16 vCPUs (AMD EPYC)."]}